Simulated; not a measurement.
{"material": "TiRe on InGaAs₂(001)", "family": "metallic compounds on III–V and II–VI semiconductors", "design": {"semiconductor": "InGaAs2", "face": "(001)", "contact": "TiRe"}, "name": "TiRe on InGaAs₂(001)", "semiconductor": "InGaAs2", "semiconductor_face": "(001)", "contact": "TiRe", "contact_structure": "relaxed from COD 1523516", "contact_space_group": "Pm-3m", "spin": "none, so any magnetic order is left out", "terminating_element": null, "segregated_element": null, "method": "Periodic cells of alternating semiconductor and contact, each with two interfaces and its own orientation of the contact, which takes the strain. The learned potential PET-MAD chose each cell's endings and arrangement. Our DFT code then relaxed all but the semiconductor's middle in r²SCAN (PAW, 480 eV). A barrier joins r²SCAN's Fermi level to the bulk's HSE06 band edges through the electrostatic potential in that middle, with spin–orbit coupling in the valence edge. It and the interface energy are means of the cell's two interfaces. The interface energy is against the bulk semiconductor and the strained contact, whose strain energy is the learned potential's, at the chemical potentials given, which are in the middle of any range that is left free, and against the pure element for any added atoms. That with no reservoir has each cell at the potentials that favour it least, of those that the two crystals allow with the difference between the two mixed elements held as given. A relaxation has settled once its forces are under 0.12 eV/Å and the next step promises under 0.03 eV, or once they are under 0.35 eV/Å and two steps have gained under 0.03 eV.", "check_against_measurements": {"summary": "This method failed its comparison with measurements on such contacts. Against 47 published barriers of cleanly laid contacts on III–V crystals, nearly all pure metals and two on an antimony-covered face, it was 0.30 eV off (root mean square), and 0.19 eV too low on average. The difference between two contacts on one crystal was 0.22 eV off, which is worse than the 0.17 eV of predicting none, though the difference between two semiconductors under one metal did beat that. These compounds, the ordered alloys and interface energies are unchecked. So these values are this method's, and aren't known to be a real contact's.", "properties": {}}, "notes": ["with one cell, the barrier is that of the arrangement found, and another search could give a different one", "arsenic's chemical potential is against its layers as r²SCAN relaxed them, which lie much further apart than in grey arsenic", "every interface is clean and at 0 K; the search lets the outer 3 to 4 Å of each crystal mix, which for a reactive metal can take up most or all of the contact, as that may be only 11 Å thick", "the search is short and can miss the lowest arrangement, and the barriers have no image lowering or band bending", "the k-mesh is shifted to leave out the zone's centre, so states at a band's very edge aren't sampled; a negative barrier means that the Fermi level lies in the band, and its size is rough", "VASP supplied the band edges' small steps from the k-mesh to the true extrema, and the spin–orbit shift", "the two mixed elements' chemical potentials differ as the energies of formation of InAs and GaAs do, or as nearly as the contact allows", "InGaAs₂ is an ordered crystal, which stands for the alloy with equal parts"], "caution": "Some of these results are doubtful; see the notes after them.", "electron_barrier_eV": -0.22, "hole_barrier_eV": 0.74, "hse06_band_gap_eV": 0.52, "interface_energy_J_per_m2": 0.07, "interface_energy_with_no_reservoir_J_per_m2": 0.57, "values_are": "means over the cells", "cells_without_a_result": 0, "barrier_standard_error_eV": 0.14, "barrier_standard_error_is": "from the 0.14 eV by which such a contact's cells usually scatter", "chemical_potentials_against_the_elements_eV": {"In": -0.36, "Ga": -0.49, "As": -0.36, "Ti": -0.44, "Re": -0.44}, "cells": [{"contact_face": "(100)", "contact_strains_percent": [-0.2, -0.2], "area_angstrom2": 86.3, "formula": "As42Ga18In20Re36Ti45", "electron_barrier_eV": -0.22, "hole_barrier_eV": 0.74, "interface_energy_J_per_m2": 0.07, "rough_electron_barriers_at_the_semiconductors_upper_and_lower_faces_from_the_field_in_its_middle_eV": [-0.14, -0.3], "depth_of_the_deepest_atom_whose_bonding_differs_from_the_bulks_angstrom": 4.4, "k_mesh": [4, 4, 1], "largest_force_eV_per_angstrom": 0.046, "relaxation_settled": true, "thickest_mixed_layer_angstrom": 0.0, "contact_atoms": 81, "contact_atoms_over_3.6_angstrom_from_the_semiconductors": 48, "structure_from_the_learned_potential": {"lattice_angstrom": [[4.154, 8.308, 0.0], [-8.308, 4.154, 0.0], [0.086, 0.125, 37.258]], "species": ["Ti", "Ti", "Ti", "Ti", "Ti", "Ti", "Ti", "Ti", "Ti", "Re", "Re", "Re", "Re", "Re", "Re", "Re", "Re", "Re", "Ti", "Ti", "Ti", "Ti", "Ti", "Ti", "Ti", "Ti", "Ti", "As", "As", "As", "As", "As", "As", "In", "In", "In", "In", "In", "As", "As", "As", "As", "As", "Ga", "Ga", "Ga", "Ga", "Ga", "As", "As", "As", "As", "As", "In", "In", "In", "In", "In", "As", "As", "As", "As", "As", "Ga", "Ga", "Ga", "Ga", "Ga", "As", "As", "As", "As", "As", "In", "In", "In", "In", "In", "As", "As", "As", "As", "As", "Ga", "Ga", "Ga", "Ga", "Ga", "As", "As", "As", "As", "As", "In", "In", "In", "In", "In", "Ga", "Ga", "Ga", "As", "As", "As", "As", "As", "As", "Ti", "Ti", "Ti", "Ti", "Ti", "Ti", "Ti", "Ti", "Ti", "Re", "Re", "Re", "Re", "Re", "Re", "Re", "Re", "Re", "Ti", "Ti", "Ti", "Ti", "Ti", "Ti", "Ti", "Ti", "Ti", "Re", "Re", "Re", "Re", "Re", "Re", "Re", "Re", "Re", "Ti", "Ti", "Ti", "Ti", "Ti", "Ti", "Ti", "Ti", "Ti", "Re", "Re", "Re", "Re", "Re", "Re", "Re", "Re", "Re"], "cartesian_positions_angstrom": [[-4.069, 4.155, -16.52], [-5.459, 8.313, -16.5], [-2.686, 6.928, -16.496], [-1.299, 9.692, -16.496], [1.47, 8.306, -16.494], [-4.07, 11.081, -16.484], [0.083, 5.538, -16.478], [-6.847, 5.545, -16.471], [-1.295, 2.765, -16.465], [-4.772, 6.242, -14.907], [-6.168, 3.46, -14.903], [-1.974, 4.85, -14.901], [-3.37, 2.066, -14.899], [2.16, 6.231, -14.891], [-3.364, 9.002, -14.896], [-0.624, 7.617, -14.889], [0.771, 3.464, -14.863], [-0.607, 0.688, -14.861], [-4.068, 4.158, -13.549], [-5.456, 8.344, -13.453], [1.472, 8.277, -13.44], [-2.738, 6.905, -13.426], [-1.251, 9.722, -13.421], [-4.069, 11.042, -13.398], [0.088, 5.573, -13.386], [-6.803, 5.57, -13.35], [-1.337, 2.739, -13.333], [-0.661, 0.598, -12.075], [0.846, 3.546, -12.064], [-0.524, 7.722, -12.046], [-2.2, 4.747, -12.038], [-3.48, 8.894, -12.034], [-5.924, 3.595, -12.02], [2.096, 6.232, -10.844], [-2.084, 2.286, -10.384], [-6.233, 5.99, -10.304], [-1.906, 6.422, -9.988], [-2.224, 10.258, -9.973], [-4.171, 6.293, -8.693], [0.048, 10.334, -8.696], [-0.02, 2.079, -8.69], [-4.424, 10.434, -8.68], [0.285, 6.197, -8.68], [-4.146, 4.158, -7.312], [-4.205, 8.372, -7.278], [-0.039, 0.025, -7.287], [0.036, 4.143, -7.294], [0.06, 8.254, -7.279], [-6.236, 4.151, -5.961], [2.07, 4.146, -5.9], [2.087, 8.316, -5.893], [-2.063, 4.158, -5.956], [-2.072, 8.31, -5.971], [-2.077, 10.385, -4.323], [-6.231, 6.231, -4.323], [2.077, 6.231, -4.323], [-2.077, 2.077, -4.323], [-2.077, 6.231, -4.323], [-4.154, 2.077, -2.726], [-4.154, 6.231, -2.726], [-4.154, 10.385, -2.726], [0.0, 2.077, -2.726], [0.0, 6.231, -2.726], [-4.154, 4.154, -1.363], [-4.154, 8.308, -1.363], [0.0, 0.0, -1.363], [0.0, 4.154, -1.363], [0.0, 8.308, -1.363], [-6.231, 4.154, 0.0], [2.077, 4.154, 0.0], [2.077, 8.308, 0.0], [-2.077, 4.154, 0.0], [-2.077, 8.308, 0.0], [-2.077, 10.385, 1.597], [-6.231, 6.231, 1.597], [2.077, 6.231, 1.597], [-2.077, 2.077, 1.597], [-2.077, 6.231, 1.597], [-4.154, 2.077, 3.195], [-4.154, 6.231, 3.195], [-4.154, 10.385, 3.195], [0.0, 2.077, 3.195], [0.0, 6.231, 3.195], [-4.154, 4.154, 4.557], [-4.154, 8.308, 4.557], [0.0, 0.0, 4.557], [0.0, 4.154, 4.557], [0.0, 8.308, 4.557], [-6.219, 4.129, 5.964], [2.067, 4.19, 5.969], [2.065, 8.271, 5.932], [-2.082, 4.131, 5.881], [-2.058, 8.351, 6.051], [-5.668, 6.257, 7.384], [-2.544, 2.04, 7.38], [2.735, 6.256, 7.472], [-2.734, 10.452, 7.628], [-2.267, 6.183, 7.529], [-4.475, 6.268, 9.775], [-3.315, 2.453, 9.828], [-2.056, 4.925, 9.895], [-5.847, 3.604, 10.001], [-0.586, 0.892, 10.086], [0.83, 3.603, 10.103], [2.205, 6.361, 10.134], [-3.319, 8.993, 10.137], [-0.552, 7.735, 10.157], [-3.963, 11.214, 11.376], [-6.736, 5.664, 11.404], [1.54, 8.463, 11.464], [-5.392, 8.419, 11.477], [0.153, 5.668, 11.488], [-1.206, 9.811, 11.481], [-1.235, 2.932, 11.514], [-2.61, 7.024, 11.581], [-3.959, 4.317, 11.612], [-0.517, 0.818, 12.917], [-6.072, 3.586, 12.936], [2.253, 6.363, 12.947], [0.854, 3.579, 12.947], [-3.298, 9.128, 12.954], [-3.297, 2.198, 12.96], [-0.522, 7.745, 12.98], [-4.706, 6.366, 12.979], [-1.896, 4.982, 12.998], [-3.987, 11.208, 14.516], [-6.766, 5.659, 14.537], [1.558, 8.436, 14.542], [-5.378, 8.438, 14.549], [-1.22, 9.822, 14.556], [0.172, 5.666, 14.563], [-1.216, 2.89, 14.562], [-2.606, 7.055, 14.59], [-3.993, 4.279, 14.595], [2.248, 6.359, 16.088], [-3.299, 9.134, 16.093], [-0.522, 7.744, 16.098], [0.858, 3.583, 16.091], [-4.689, 6.357, 16.1], [-1.907, 4.969, 16.109], [-0.523, 0.814, 16.084], [-6.074, 3.587, 16.095], [-3.293, 2.198, 16.096], [-5.374, 8.435, 17.656], [-2.602, 7.052, 17.667], [0.169, 5.663, 17.665], [-6.761, 5.664, 17.662], [-3.988, 4.278, 17.664], [-1.214, 2.892, 17.668], [-3.987, 11.205, 17.655], [-1.218, 9.819, 17.66], [1.555, 8.433, 17.657], [2.245, 6.356, 19.222], [-3.295, 9.129, 19.223], [-0.522, 7.739, 19.227], [0.857, 3.584, 19.237], [-4.683, 6.358, 19.22], [-1.903, 4.969, 19.227], [-0.523, 0.818, 19.238], [-6.07, 3.588, 19.223], [-3.29, 2.198, 19.222]]}, "structure_relaxed_in_r2scan": {"lattice_angstrom": [[4.154, 8.308, 0.0], [-8.308, 4.154, 0.0], [0.081, 0.121, 37.197]], "species": ["Ti", "Ti", "Ti", "Ti", "Ti", "Ti", "Ti", "Ti", "Ti", "Re", "Re", "Re", "Re", "Re", "Re", "Re", "Re", "Re", "Ti", "Ti", "Ti", "Ti", "Ti", "Ti", "Ti", "Ti", "Ti", "As", "As", "As", "As", "As", "As", "In", "In", "In", "In", "In", "As", "As", "As", "As", "As", "Ga", "Ga", "Ga", "Ga", "Ga", "As", "As", "As", "As", "As", "In", "In", "In", "In", "In", "As", "As", "As", "As", "As", "Ga", "Ga", "Ga", "Ga", "Ga", "As", "As", "As", "As", "As", "In", "In", "In", "In", "In", "As", "As", "As", "As", "As", "Ga", "Ga", "Ga", "Ga", "Ga", "As", "As", "As", "As", "As", "In", "In", "In", "In", "In", "Ga", "Ga", "Ga", "As", "As", "As", "As", "As", "As", "Ti", "Ti", "Ti", "Ti", "Ti", "Ti", "Ti", "Ti", "Ti", "Re", "Re", "Re", "Re", "Re", "Re", "Re", "Re", "Re", "Ti", "Ti", "Ti", "Ti", "Ti", "Ti", "Ti", "Ti", "Ti", "Re", "Re", "Re", "Re", "Re", "Re", "Re", "Re", "Re", "Ti", "Ti", "Ti", "Ti", "Ti", "Ti", "Ti", "Ti", "Ti", "Re", "Re", "Re", "Re", "Re", "Re", "Re", "Re", "Re"], "cartesian_positions_angstrom": [[-4.072, 4.159, -16.463], [-5.467, 8.317, -16.446], [-2.689, 6.935, -16.437], [-1.3, 9.694, -16.44], [1.475, 8.308, -16.445], [-4.068, 11.079, -16.432], [0.076, 5.546, -16.424], [-6.852, 5.544, -16.428], [-1.291, 2.771, -16.422], [-4.776, 6.246, -14.872], [-6.162, 3.466, -14.86], [-1.983, 4.853, -14.853], [-3.37, 2.072, -14.868], [2.158, 6.236, -14.838], [-3.371, 9.007, -14.846], [-0.619, 7.621, -14.841], [0.775, 3.47, -14.811], [-0.614, 0.689, -14.814], [-4.075, 4.162, -13.5], [-5.442, 8.311, -13.421], [1.453, 8.314, -13.416], [-2.742, 6.895, -13.399], [-1.249, 9.742, -13.403], [-4.059, 11.037, -13.38], [0.071, 5.584, -13.368], [-6.803, 5.564, -13.354], [-1.341, 2.748, -13.343], [-0.661, 0.599, -12.008], [0.838, 3.547, -12.0], [-0.55, 7.747, -11.989], [-2.203, 4.718, -11.95], [-3.452, 8.879, -11.974], [-5.927, 3.625, -11.921], [2.137, 6.23, -11.077], [-2.094, 2.315, -10.378], [-6.226, 5.956, -10.295], [-1.905, 6.434, -9.947], [-2.214, 10.231, -9.927], [-4.178, 6.286, -8.663], [0.064, 10.326, -8.662], [-0.022, 2.079, -8.666], [-4.482, 10.434, -8.718], [0.352, 6.192, -8.72], [-4.144, 4.153, -7.298], [-4.214, 8.391, -7.294], [-0.053, 0.005, -7.306], [0.049, 4.163, -7.312], [0.068, 8.218, -7.291], [-6.245, 4.148, -5.956], [2.07, 4.148, -5.891], [2.085, 8.314, -5.884], [-2.055, 4.16, -5.95], [-2.074, 8.31, -5.974], [-2.077, 10.385, -4.323], [-6.231, 6.231, -4.323], [2.077, 6.231, -4.323], [-2.077, 2.077, -4.323], [-2.077, 6.231, -4.323], [-4.154, 2.077, -2.726], [-4.154, 6.231, -2.726], [-4.154, 10.385, -2.726], [0.0, 2.077, -2.726], [0.0, 6.231, -2.726], [-4.154, 4.154, -1.363], [-4.154, 8.308, -1.363], [0.0, 0.0, -1.363], [0.0, 4.154, -1.363], [0.0, 8.308, -1.363], [-6.231, 4.154, 0.0], [2.077, 4.154, 0.0], [2.077, 8.308, 0.0], [-2.077, 4.154, 0.0], [-2.077, 8.308, 0.0], [-2.077, 10.385, 1.597], [-6.231, 6.231, 1.597], [2.077, 6.231, 1.597], [-2.077, 2.077, 1.597], [-2.077, 6.231, 1.597], [-4.154, 2.077, 3.195], [-4.154, 6.231, 3.195], [-4.154, 10.385, 3.195], [0.0, 2.077, 3.195], [0.0, 6.231, 3.195], [-4.154, 4.154, 4.557], [-4.154, 8.308, 4.557], [0.0, 0.0, 4.557], [0.0, 4.154, 4.557], [0.0, 8.308, 4.557], [-6.212, 4.169, 5.947], [2.062, 4.203, 5.962], [2.06, 8.296, 5.915], [-2.08, 4.116, 5.846], [-2.047, 8.332, 6.037], [-5.636, 6.279, 7.436], [-2.634, 2.057, 7.4], [2.744, 6.284, 7.453], [-2.723, 10.469, 7.598], [-2.046, 6.139, 7.542], [-4.457, 6.228, 9.794], [-3.335, 2.437, 9.861], [-2.114, 4.915, 9.861], [-5.862, 3.586, 9.985], [-0.583, 0.883, 10.093], [0.82, 3.582, 10.14], [2.209, 6.351, 10.106], [-3.303, 8.985, 10.13], [-0.556, 7.749, 10.206], [-3.969, 11.202, 11.381], [-6.75, 5.646, 11.432], [1.547, 8.443, 11.472], [-5.389, 8.418, 11.466], [0.15, 5.659, 11.488], [-1.232, 9.815, 11.526], [-1.243, 2.93, 11.52], [-2.62, 7.016, 11.613], [-3.978, 4.306, 11.634], [-0.524, 0.818, 12.918], [-6.076, 3.583, 12.958], [2.25, 6.355, 12.949], [0.857, 3.575, 12.945], [-3.304, 9.118, 12.962], [-3.296, 2.2, 12.976], [-0.524, 7.748, 12.986], [-4.706, 6.356, 12.994], [-1.903, 4.976, 13.013], [-3.989, 11.203, 14.509], [-6.769, 5.655, 14.529], [1.559, 8.432, 14.534], [-5.38, 8.435, 14.541], [-1.221, 9.819, 14.554], [0.171, 5.663, 14.553], [-1.215, 2.889, 14.549], [-2.605, 7.049, 14.583], [-3.994, 4.275, 14.58], [2.246, 6.357, 16.08], [-3.302, 9.132, 16.094], [-0.521, 7.74, 16.1], [0.859, 3.584, 16.087], [-4.69, 6.356, 16.099], [-1.908, 4.97, 16.115], [-0.525, 0.812, 16.08], [-6.074, 3.585, 16.09], [-3.294, 2.199, 16.094], [-5.381, 8.434, 17.652], [-2.602, 7.052, 17.663], [0.164, 5.663, 17.661], [-6.767, 5.662, 17.653], [-3.99, 4.278, 17.66], [-1.212, 2.893, 17.659], [-3.988, 11.203, 17.645], [-1.222, 9.816, 17.656], [1.557, 8.432, 17.651], [2.242, 6.356, 19.209], [-3.301, 9.127, 19.218], [-0.526, 7.741, 19.221], [0.856, 3.586, 19.226], [-4.684, 6.359, 19.2], [-1.913, 4.97, 19.223], [-0.528, 0.817, 19.223], [-6.069, 3.588, 19.213], [-3.294, 2.2, 19.2]]}}], "notes_on_the_results": {"notes": ["in cell 1 the two interfaces together are rich in the semiconductor's anions, as the search could choose among a face's endings and add atoms; a real contact with fewer to draw on could have another barrier", "at electron barriers under 0.17 eV the Fermi level is inside r²SCAN's own conduction band, whose electrons may hold the barrier up", "the search could add or remove atoms at the chemical potentials given, as if from a reservoir, and the interface energy includes what that gained; had the two crystals been their only source, with pure elements left over or the alloy's proportions shifted, the same cells would give 0.57 J/m², or less if those elements reacted in turn", "along (001) this ordered alloy is a stack of pure planes, and the search tried only three of each face's four endings, so which parent compound's layer meets the contact, and a surplus of up to a plane, may come from that limit or from only a slight preference", "the calculated gap is 0.2 to 0.4 eV narrower than the measured one"]}, "run_times": ["structure search with the learned potential PET-MAD, 6 runs (95 to 169 atoms): 327 to 1,045 s each on 16 vCPUs (AMD EPYC).", "r²SCAN relaxation in our DFT code (161 atoms): 733 s on 16 vCPUs (Intel Xeon).", "r²SCAN single point in our DFT code (161 atoms): 518 s on 60 vCPUs (AMD EPYC)."]}